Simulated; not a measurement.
{"formula": "WO2(SeO3)", "space_group": "Cc", "property": "electric field gradients and quadrupole couplings", "method": {"name": "r²SCAN", "program": "dft", "known_error": "In our tests on 74 crystals, 83 quadrupole couplings of various elements lay typically 10% from the measured ones, and within 25% four times in five, though small ones can be far off."}, "notes": ["The gradients are for atoms at rest. Vzz is the tensor's principal value of largest size. A coupling is the size of eQVzz/h, for the isotope's tabulated quadrupole moment Q (Stone, IAEA, INDC(NDS)-0833, 2021). A site's number counts its element's sites in the structure's order.", "Spin–orbit coupling is left out, which can move the gradients at and beside W. In our tests it moved some heavy elements' by next to nothing, and Bi's in Bi₂Se₃ by over half.", "We haven't compared a gradient at W with measurement, so the known error doesn't cover it.", "The remaining notes are on the crystal's structure and ground state.", "The gap in r²SCAN is typically 20 to 30% too narrow, by our tests."], "structure": {"cell": {"a": 8.623, "b": 6.612, "c": 7.29, "beta": 110}, "sites": [["W", "4a", 0, 0.0064, 0], ["Se", "4a", 0.0294, 0.4428, 0.2886], ["O", "4a", 0.0097, 0.2861, 0.087], ["O", "4a", 0.2076, 0.0254, 0.577], ["O", "4a", 0.229, 0.4341, 0.4119], ["O", "4a", 0.4479, 0.2241, 0.9196], ["O", "4a", 0.4664, 0.4268, 0.2411]], "relaxed_in": "r²SCAN", "starting_structure": "a calculated one from the Alexandria database"}, "values": {"sites": {"W": {"Vzz_1e21_V_per_m2": -21.1, "asymmetry": 0.25}, "Se": {"Vzz_1e21_V_per_m2": -37.5, "asymmetry": 0.34}, "O1": {"Vzz_1e21_V_per_m2": 13.4, "asymmetry": 0.54, "Vzz_axis": "towards a neighbouring Se", "isotope": "17O", "quadrupole_coupling_size_MHz": 8.28, "highest_NQR_line_MHz": 2.36}, "O2": {"Vzz_1e21_V_per_m2": -3.25, "asymmetry": 0.57, "Vzz_axis": "towards a neighbouring W", "isotope": "17O", "quadrupole_coupling_size_MHz": 2.01, "highest_NQR_line_MHz": 0.57}, "O3": {"Vzz_1e21_V_per_m2": 14.1, "asymmetry": 0.19, "Vzz_axis": "towards a neighbouring Se", "isotope": "17O", "quadrupole_coupling_size_MHz": 8.7, "highest_NQR_line_MHz": 2.59}, "O4": {"Vzz_1e21_V_per_m2": 14.2, "asymmetry": 0.22, "Vzz_axis": "towards a neighbouring Se", "isotope": "17O", "quadrupole_coupling_size_MHz": 8.77, "highest_NQR_line_MHz": 2.61}, "O5": {"Vzz_1e21_V_per_m2": -5.73, "asymmetry": 0.33, "Vzz_axis": "at 81° to its shortest bond (to W)", "isotope": "17O", "quadrupole_coupling_size_MHz": 3.55, "highest_NQR_line_MHz": 1.04}}}, "ground_state": {"method": "r²SCAN", "program": "dft", "energy_above_hull_meV_per_atom": 45, "magnetic_order": "none"}, "notes_on_the_results": {"notes": ["By Löwdin's projections, O1's p orbital along the axis of Vzz holds 1.42 electrons, and the two across it 1.76 each on average; O3's p orbital along the axis of Vzz holds 1.42 electrons, and the two across it 1.78 each on average; O4's p orbital along the axis of Vzz holds 1.39 electrons, and the two across it 1.76 each on average. These counts move charge from anions to cations, so they compare only between sites with like neighbours, and to about 0.03 electron. In our tests such counts followed large changes of a gradient, but not always those of about 10%."]}, "run_times": {"this_property": ["r²SCAN single point with electric field gradients (14 atoms, 196 k-points): 25 s on 4 vCPUs (AMD EPYC).", "r²SCAN single point (14 atoms, 196 k-points): 44 s on 4 vCPUs (AMD EPYC).", "Together these used 4.6 vCPU-minutes."]}}